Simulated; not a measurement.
{"formula": "AgIn2Po3I", "space_group": "Cm", "property": "electric field gradients and quadrupole couplings", "method": {"name": "r²SCAN+rVV10", "program": "dft", "known_error": "In our tests on 74 crystals, 83 quadrupole couplings of various elements lay typically 10% from the measured ones, and within 25% four times in five, though small ones can be far off."}, "notes": ["The gradients are for atoms at rest. Vzz is the tensor's principal value of largest size. A coupling is the size of eQVzz/h, for the isotope's tabulated quadrupole moment Q (Stone, IAEA, INDC(NDS)-0833, 2021). A site's number counts its element's sites in the structure's order.", "Spin–orbit coupling is left out, which can move the gradients at and beside In, Po and I. In our tests it moved some heavy elements' by next to nothing, and Bi's in Bi₂Se₃ by over half.", "We haven't compared a gradient at Po1, Po2 and Po3 with measurement, so the known error doesn't cover it.", "The remaining notes are on the crystal's structure and ground state.", "Nearly all the compounds of Po from which the hull is built are copies of like elements' compounds, so a missing competing phase is likelier than usual.", "Without spin–orbit coupling, the gap in r²SCAN+rVV10 of a compound of Pb, Bi or Po can be far wider than the real one, as it is in PbTe and Bi₂Te₃.", "With spin–orbit coupling a gap in r²SCAN+rVV10 is usually too narrow, so it needn't be nearer the real one than the gap without."], "structure": {"cell": {"a": 14.958, "b": 4.553, "c": 8.01, "beta": 100.96}, "sites": [["Ag", "2a", 0, 0, 0], ["In", "2a", 0.2445, 0, 0.6882], ["In", "2a", 0.4842, 0, 0.4591], ["Po", "2a", 0.4383, 0, 0.7922], ["Po", "2a", 0.6806, 0, 0.467], ["Po", "2a", 0.9032, 0, 0.2662], ["I", "2a", 0.1902, 0, 0.0052]], "relaxed_in": "r²SCAN+rVV10", "starting_structure": "a guess, made by putting other elements into another crystal's structure, with its cell estimated from like compounds, by learned potentials and a fit to DFT's volumes"}, "values": {"sites": {"Ag": {"Vzz_1e21_V_per_m2": -4.38, "asymmetry": 0.06}, "In1": {"Vzz_1e21_V_per_m2": -5.47, "asymmetry": 0.77, "isotope": "115In", "quadrupole_coupling_size_MHz": 102, "highest_NQR_line_MHz": 16.2}, "In2": {"Vzz_1e21_V_per_m2": 3.1, "asymmetry": 0.66, "isotope": "115In", "quadrupole_coupling_size_MHz": 57.8, "highest_NQR_line_MHz": 9.29}, "Po1": {"Vzz_1e21_V_per_m2": -80.3, "asymmetry": 0.42}, "Po2": {"Vzz_1e21_V_per_m2": -34.4, "asymmetry": 0.47}, "Po3": {"Vzz_1e21_V_per_m2": -52.3, "asymmetry": 0.63}, "I": {"Vzz_1e21_V_per_m2": 45.2, "asymmetry": 0.64, "Vzz_axis": "towards a neighbouring In", "isotope": "127I", "quadrupole_coupling_size_MHz": 751, "highest_NQR_line_MHz": 211}}}, "ground_state": {"method": "r²SCAN+rVV10", "program": "dft", "energy_above_hull_meV_per_atom": 41, "magnetic_order": "none"}, "notes_on_the_results": {"notes": ["By Löwdin's projections, I's p orbital along the axis of Vzz holds 1.55 electrons, and the two across it 1.88 each on average. These counts move charge from anions to cations, so they compare only between sites with like neighbours, and to about 0.03 electron. In our tests such counts followed large changes of a gradient, but not always those of about 10%."]}, "run_times": {"this_property": ["r²SCAN+rVV10 single point with electric field gradients (7 atoms, 128 k-points): 51 s on 4 vCPUs (Intel Xeon).", "r²SCAN+rVV10 single point (7 atoms, 128 k-points): 64 s on 4 vCPUs (Intel Xeon).", "Together these used 7.7 vCPU-minutes."]}}